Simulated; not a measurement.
{"step": "AlH(CH3)2Cl* → Al(CH3)2Cl* + H*", "face": "CoAl(110)", "about": "Part of a network of reactions for the thermal atomic layer deposition of CoAl on itself. The slab was cut from the crystal at rev-vdW-DF2's lattice (a = 2.839 Å), and is 6.2 Å thick, with its lowest 50% of atoms held and Al and Co outermost. It's the face that NiAl and RhAl have lowest in rev-vdW-DF2, and its surface energy is 5% above that of CoAl's own lowest, (210), at the middle of the film's range of chemical potentials. In rev-vdW-DF2's tests of this slab with Cl, CO and an adatom, a finer k-mesh than the energies' moved an energy of adsorption by up to 0.02 eV (0.8%), a wider cell (where the site was the same) by 0.006 eV (0.3%), and more held layers by 0.04 eV (1.9%), where the percentages are of those energies' mean size. The clean slab has no moment in rev-vdW-DF2, but r²SCAN+rVV10 has a magnetic state that is 41 meV an atom lower, which isn't used.", "method": "Plane-wave PAW DFT in our DFT code. rev-vdW-DF2 made the structures and vibrations, from starts that learned potentials proposed, and r²SCAN+rVV10, optB88-vdW and RPBE are single points on those structures. optB88-vdW is close kin to rev-vdW-DF2, so their agreement shows little, and RPBE has no dispersion, so it binds large fragments too weakly. A star marks what is adsorbed. Each fragment is alone in its cell on a clean face, where a film that grows is crowded and rough. Energies are electronic, with no zero-point energy unless they say so. The slab is Al32Co32, with its lowest 32 atoms held, in a cell of 0.91 nm² by 25 Å, with a dipole correction. Its k-mesh is 2×2 shifted for structures and 3×3 shifted for energies, which are extrapolated from a Gaussian smearing of 0.2 eV. Each energy had a search for lower electronic states. rev-vdW-DF2's also tested for a magnet, and the other methods have spin only where it found one. Wavenumbers are with the slab held still, so by the reduced mass the stretch of a bond to one of its atoms is too low, by up to about half where that atom is much the lighter. Reactants and products are each at their lowest found, and apart, from runs that aren't among those timed here. For a metal complex that any cycle doses, a whole silane, H2, O2, O3 and N2O, that is only among the forms in which it lands from the gas. Atoms count as bonded within 1.22 times the sum of their covalent radii plus 0.1 Å, and hollows of different stacking aren't told apart.", "search": "The learned potential PET-MAD began 18 scans and 40 guesses with the bonds half made, and refined the lowest, which it also tried at 24 other places. Another learned potential climbed from 32 copies of the lowest tops. DFT tried 2 of the lowest paths, and a lower one may exist. Moves between sites and conformers are taken to be faster than the step. One calculator jumped between all these structures, which is the likely cause of any warning on its trajectory's energy.", "known_errors": ["Against 15 barriers of small molecules on Ru, Rh, Ir and NiAl, derived from measurements (three are those of functionals that match molecular beams, one of them RPBE), the mean absolute error was 0.41 eV (46% of the mean size) in rev-vdW-DF2, 0.50 (55%) in r²SCAN+rVV10, 0.35 (39%) in optB88-vdW and 0.16 (18%) in RPBE. On average rev-vdW-DF2 put the 7 from the gas 0.56 eV (77%) too low, the 5 splittings on the surface 0.29 eV (31%) too low and the 3 recombinations 0.28 eV (22%) too high. In rev-vdW-DF2, 29 differences between them of over 0.2 eV (0.87 on average) were 58% off, and 86% had the right sign. So rev-vdW-DF2 missed our pass mark (0.2 eV and 25%, with differences under 50% off and 85% right in sign). RPBE met it. Trends between faces are barely tested. No measured case had a halogen, a precursor or a large ligand, or was on Mo or a silicide.", "In all 26 whole reactions that were checked against tabulated enthalpies (of metal halides, carbonyls and RuO₄), all four methods put the way from the gaseous precursor to the film too far uphill, by a mean 1.6 to 1.9 eV a molecule (47% to 57% of the mean size). Their spread doesn't show this error, and how it's shared among the steps is unknown.", "A random 162 steps were searched again on PET-MAD alone, about three times as hard and from another seed. In rev-vdW-DF2 its top was over 0.1 eV lower (about 14% of a typical barrier) in 24, and that much higher in 11. Only 10 of the lower ones were converged saddles that lead to the products, and those were at most 0.5 eV lower.", "As a test of the program alone, VASP made r²SCAN+rVV10 single points on the same structures for 1099 steps of smaller fragments without spin. Its barriers differed from our DFT code's by a mean 0.004 eV (0.6% of their mean size), and by at most 0.03."], "outcome": "The top is a saddle that was converged on DFT's forces, with a negative curvature along its mode. DFT relaxations from its two sides gave the structures before and after it. Those could stop at 0.05 eV/Å, so either may be a shelf and no true minimum.", "top_above_the_reactants_eV": {"rev-vdW-DF2": 0.33, "r²SCAN+rVV10": 0.35, "optB88-vdW": 0.33, "RPBE": 0.3, "range": "0.05 eV, 15% of their mean size (0.02 eV without RPBE)"}, "reaction_energy_eV": {"rev-vdW-DF2": -0.39, "r²SCAN+rVV10": -0.29, "optB88-vdW": -0.34, "RPBE": -0.35, "range": "0.10 eV, 29% of their mean size (0.10 eV without RPBE)", "signs": "agree"}, "rates": {"about": "By transition-state theory, at kT/h over the highest in free energy of the top and the two sides, with no tunnelling, diffusion or count of equivalent paths. Where two fragments meet, a constant is per site, and is to be multiplied by both coverages. The adsorbate's atoms vibrate harmonically on a rigid slab, with imaginary modes and those under 50 cm⁻¹ raised to that, which understates the entropy of what is loosely bound.", "°C": [200, 300, 400], "forward": {"rev-vdW-DF2_zero_point_change_to_the_top_eV": -0.01, "rev-vdW-DF2_prefactor_over_the_top_at_300_°C_per_s": "1.2e+12", "log10_rate_constant_per_s": {"rev-vdW-DF2": [8.6, 9.2, 9.7], "r²SCAN+rVV10": [8.4, 9.0, 9.5], "optB88-vdW": [8.6, 9.2, 9.6], "RPBE": [8.9, 9.5, 9.9], "range": [0.5, 0.5, 0.4], "range_without_RPBE": [0.2, 0.2, 0.2]}}, "backward": {"rev-vdW-DF2_zero_point_change_to_the_top_eV": 0.01, "rev-vdW-DF2_prefactor_over_the_top_at_300_°C_per_s": "1.8e+12", "log10_rate_constant_per_s": {"rev-vdW-DF2": [4.5, 5.9, 6.9], "r²SCAN+rVV10": [5.3, 6.5, 7.4], "optB88-vdW": [5.0, 6.3, 7.2], "RPBE": [5.2, 6.4, 7.3], "range": [0.8, 0.6, 0.5], "range_without_RPBE": [0.8, 0.6, 0.5]}}}, "in_rev-vdW-DF2": {"apart": {"AlH(CH3)2Cl*": "Al to 2 Al and 1 Co; Cl to 1 Co; H to 1 Co", "Al(CH3)2Cl*": "Al to 2 Al and 2 Co; Cl to 1 Co", "H*": "H to 2 Co"}, "along_the_path": {"before": {"eV_against_the_top_on_the_structures_mesh": -0.33, "parting_Al1–H11_Å": 1.97, "bonded": "Al to 2 Al and 1 Co; Cl to 1 Co; H to 1 Co"}, "top": {"eV_against_the_top_on_the_structures_mesh": 0.0, "parting_Al1–H11_Å": 3.08, "bonded": "Al to 2 Al; Cl to 1 Co; H to 1 Co"}, "after": {"eV_against_the_top_on_the_structures_mesh": -0.01, "parting_Al1–H11_Å": 3.43, "bonded": "Al to 2 Al and 1 Co; Cl to 1 Co; H to 1 Co"}}, "at_the_top": {"bonds_to_the_slab_Å": {"Al1–Al(s)": [2.88, 2.88], "Cl10–Co(s)": [2.33], "H11–Co(s)": [1.53]}, "own_bonds_Å": {"Al1–C2": 1.97, "Al1–C6": 1.97, "Al1–Cl10": 2.33}, "bader_charge_e": -0.52, "bader_charges_e": {"Al1": 2.01, "C2": -0.71, "C6": -0.71, "Cl10": -0.72}, "work_function_eV": {"clean": 5.0, "with_it": 4.89}, "d_band_centre_of_the_bonded_atoms_when_clean_eV": -0.72, "largest_move_of_a_slab_atom_Å": 0.2, "wavenumbers_cm-1": "26i 47 68 110 113 129 135 138 147 176 214 276 277 485 543 578 636 666 676 705 1161 1168 1384 1388 1390 1400 1734 2912 2914 2991 2992 3015 3015", "structure_Å": "Al1 0.00 0.00 2.36; C2 0.64 1.67 3.19; H3 0.70 1.48 4.28; H4 1.64 1.98 2.85; H5 -0.06 2.51 3.03; C6 -1.37 -1.15 3.20; H7 -1.16 -1.15 4.28; H8 -2.38 -0.76 3.04; H9 -1.34 -2.20 2.85; Cl10 1.90 -1.35 2.25; H11 -2.32 1.64 1.17; Al(s) -0.95 -1.16 -0.10; Al(s) 0.78 1.28 -0.10; Co(s) 1.49 -1.06 -0.02; Co(s) -1.66 1.17 -0.13"}}, "run_times": ["a search for a fragment's poses with the learned potential PET-MAD (75 atoms): 575 s on 16 vCPUs (AMD EPYC).", "a search for a step's saddles with the learned potential PET-MAD (75 atoms): 1,386 s on 16 vCPUs (AMD EPYC).", "rev-vdW-DF2 search for a saddle and its ends in our DFT code, with the learned potential PET-MAD choosing the steps, 2 runs (75 atoms): 238 to 725 s each on 16 vCPUs (AMD EPYC).", "rev-vdW-DF2 relaxation of a slab in our DFT code (64 atoms): 17 s on 16 vCPUs (AMD EPYC).", "rev-vdW-DF2 single point on a slab in our DFT code, with a search for lower electronic states, 3 runs (64 to 75 atoms): 11 to 322 s each on 16 vCPUs (AMD EPYC).", "r²SCAN+rVV10 single point on a slab in our DFT code, with a search for lower electronic states, 2 runs (64 to 75 atoms): 66 to 123 s each on 16 vCPUs (AMD EPYC).", "optB88-vdW single point on a slab in our DFT code, with a search for lower electronic states, 2 runs (64 to 75 atoms): 23 to 33 s each on 16 vCPUs (AMD EPYC).", "RPBE single point on a slab in our DFT code, with a search for lower electronic states, 2 runs (64 to 75 atoms): 18 to 36 s each on 16 vCPUs (AMD EPYC).", "searches for saddles and their ends with a learned potential, and not DFT (75 atoms): 18 s on one shared H100.", "rev-vdW-DF2 force constants of an adsorbate by finite differences in our DFT code, 2 runs (75 atoms): 352 to 376 s each on 16 vCPUs (AMD EPYC, Intel Xeon)."]}